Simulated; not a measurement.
{"formula": "LiHo3Ge2O8F2", "space_group": "C2/c", "property": "Bader charges", "method": {"name": "r²SCAN, with Bader's analysis of the density", "program": "our DFT code", "known_error": "In our tests on ten compounds of lanthanides with 4f in the core, our DFT code's charge on the lanthanide was 0.03 to 0.08 e higher than VASP's, and no other element's differed by more."}, "notes": ["A Bader charge is not an oxidation state: in a salt it's usually smaller, and in an alloy it also counts how the atoms share the space.", "Our own script averages the atoms' charges, and gives any maximum of the density on a bond between two like atoms of a non-metal or metalloid to those atoms.", "The remaining notes are on the crystal's structure and ground state.", "Ho is calculated as trivalent, with its 4f electrons held in the core, so their moment and levels are left out. Its PAW file is pslibrary's, regenerated with an added f projector that was set by agreement with VASP.", "The gap in r²SCAN is usually too narrow, but the 4f levels that are left out, above all Pr's and Tb's, can really lie inside a wide gap, and make the real one narrower still."], "values": {"mean_charges_e": {"Li": 0.91, "Ho": 2.28, "Ge": 2.42, "O": -1.37, "F": -0.82}, "mean_basin_volumes_Å3": {"Li": 3.5, "Ho": 12.6, "Ge": 7.6, "O": 13.8, "F": 13.5}}, "structure": {"cell": {"a": 17.533, "b": 5.04, "c": 11.574, "beta": 130.71}, "sites": [["Li", "4c", 0.25, 0.25, 0], ["Ho", "4e", 0, 0.7104, 0.25], ["Ho", "8f", 0.1212, 0.2939, 0.1496], ["Ge", "8f", 0.1455, 0.2645, 0.4901], ["O", "8f", 0.0329, 0.4229, 0.4283], ["O", "8f", 0.1321, 0.0796, 0.9756], ["O", "8f", 0.1556, 0.4313, 0.3665], ["O", "8f", 0.2285, 0.4055, 0.6712], ["F", "8f", 0.0701, 0.0929, 0.6676]], "relaxed_in": "r²SCAN", "starting_structure": "a measured one from the Crystallography Open Database"}, "ground_state": {"method": "r²SCAN", "program": "our DFT code", "energy_above_hull_meV_per_atom": 7, "magnetic_order_without_4f_moments": "none"}, "run_times": {"this_property": ["Our DFT code, r²SCAN single point with Bader charges (32 atoms, 120 k-points): 23 s on 16 vCPUs (AMD EPYC)."]}}